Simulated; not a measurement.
{"formula": "InTeBr", "space_group": "P2_1/c", "property": "band gap under pressure", "method": {"name": "r²SCAN+rVV10, from cells of slightly less and more volume with the shape and atoms relaxed, at 0 K", "program": "dft", "known_error": "In our tests of r²SCAN on nine mostly stiff crystals without moments, the gap's dE/d ln V was on average 1.0 eV from the measured one and its dE/dP 7 meV per GPa, though a soft crystal's error per GPa can be many times that."}, "notes": ["Its molecules, chains or layers are only weakly bound to one another, so the modulus, and any slope per GPa, is rough.", "The slopes leave out spin–orbit coupling, which can change them.", "The remaining notes are on the crystal's structure and ground state.", "The gap in r²SCAN+rVV10 is typically 20 to 30% too narrow, by our tests.", "With spin–orbit coupling a gap in r²SCAN+rVV10 is usually too narrow, so it needn't be nearer the real one than the gap without."], "structure": {"cell": {"a": 7.361, "b": 7.608, "c": 8.395, "beta": 117.54}, "sites": [["In", "4e", 0.0223, 0.2001, 0.382], ["Te", "4e", 0.2208, 0.6294, 0.9419], ["Br", "4e", 0.3168, 0.0994, 0.0828]], "relaxed_in": "r²SCAN+rVV10", "starting_structure": "a measured one from the Crystallography Open Database"}, "values": {"gap_slope_with_pressure_meV_per_GPa": -76.5, "gap_slope_with_log_volume_eV": 1.22, "least_direct_gap_slope_with_log_volume_eV": 1.22, "hydrostatic_bulk_modulus_GPa": 16.0}, "ground_state": {"method": "r²SCAN+rVV10", "program": "dft", "energy_above_hull_meV_per_atom": 0, "band_gap_eV": 2.08, "band_gap_with_spin_orbit_eV": 1.93, "magnetic_order": "none"}, "notes_on_the_results": {"notes": ["With 2% less and more volume (steps of 0.02 in ln V), and the shape and atoms relaxed, the pressure changes by +0.35 and −0.29 GPa, which is a bulk modulus of 16.0 GPa. Each 1% of volume changes a by 0.63%, b by 0.18% and c by 0.12%, and the angles too.", "The r²SCAN+rVV10 gap changes by −25 meV when squeezed and by +24 meV when stretched, so dE/d ln V is 1.22 eV and dE/dP is −76.5 meV per GPa.", "The gap stays direct, so the least direct gap has nearly the same slope."]}, "run_times": {"this_property": ["r²SCAN+rVV10 relaxation in a fixed cell, 9 runs (12 atoms, 96 k-points): from 11 s (1 step) to 31 s (6 steps) on 16 vCPUs (AMD EPYC), summing to 3.1 min.", "r²SCAN+rVV10 single point with band energies, 3 runs (12 atoms): from 9 s (24 k-points, bands at 38 k-points) to 14 s (3×3×3 k-mesh, bands at 37 k-points) on 16 vCPUs (AMD EPYC), summing to 36 s.", "Together these used 59 vCPU-minutes."]}}